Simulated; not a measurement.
{"formula": "Ti4Cr2C3P3", "space_group": "C2/c", "property": "magnetic ground state among collinear orders", "method": {"name": "r²SCAN", "program": "dft", "known_error": "On metals of V to Ni other than oxides and halides in our tests, it told rightly whether a magnet has a net moment or is an antiferromagnet in 82 of 96, made strong magnets' net moments 14% too large on average, and gave moments to 13 of 22 that have no magnetic order. Its competing phases and elements may have used any of our builds. Put on one zero, their energies agreed within 0.13 meV per atom in nine of ten, but about one magnetic run in fifty ended in another state."}, "notes": ["The moments are spins alone, and a site's is that within a sphere whose radius is about 0.4 of its atom's shortest bond.", "A label such as Ti1 counts that element's sites, in the structure's order.", "r²SCAN puts the magnetic metals Cr, Fe and Co too low in energy beside many of their compounds, so one that has been made can seem unstable, most of all where that element is among its competing phases.", "Plain r²SCAN's moments in the antiferromagnetic metals that we tested were about right where the measured ones are large, but 1 to 2 μB too high where those are about 2 μB or less. Plain r²SCAN also gives moments, small or large, to many metals that have no magnetic order."], "caution": "Some of these results are doubtful; see the notes after them.", "structure": {"cell": {"a": 9.421, "b": 5.437, "c": 11.641, "beta": 105.6}, "sites": [["Ti", "8f", 0.1178, 0.0819, 0.1033], ["Ti", "8f", 0.2148, 0.0839, 0.3967], ["Cr", "8f", 0.0534, 0.4157, 0.9074], ["C", "4c", 0.25, 0.25, 0], ["C", "8f", 0.0835, 0.2491, 0.5], ["P", "4e", 0, 0.8962, 0.25], ["P", "8f", 0.1567, 0.4265, 0.2497]], "relaxed_in": "r²SCAN", "starting_structure": "a calculated one from the Open Quantum Materials Database"}, "values": {"magnetic_order": "antiferromagnetic", "kind_of_order_is_decided_in_this_method": true, "net_moment_μB_per_formula_unit": 0.0, "site_moments_μB": {"Ti1": [0.04, -0.04], "Ti2": [0.04, -0.04], "Cr": [1.69, -1.69], "P1": [0.04, -0.04], "P2": [0.05, -0.05]}, "list_of_orders": [{"order": "the ground state's order (spins opposed in all of the Cr–Cr pairs at 2.71 Å, none at 3.52 Å and all at 4.23 Å)", "energy_meV_per_magnetic_atom": -78}, {"order": "spins opposed in all of the Cr–Cr pairs at 2.71 Å, none at 3.52 Å and half at 4.23 Å", "energy_meV_per_magnetic_atom": -61}, {"order": "spins opposed in none of the Cr–Cr pairs at 2.71 Å, none at 3.52 Å and all at 4.23 Å", "energy_meV_per_magnetic_atom": -47}, {"order": "spins opposed in all of the Cr–Cr pairs at 2.71 Å, none at 3.52 Å and none at 4.23 Å", "energy_meV_per_magnetic_atom": -38}, {"order": "parallel spins (1.3 μB on Cr)", "energy_meV_per_magnetic_atom": 0}]}, "ground_state": {"method": "r²SCAN", "program": "dft", "energy_above_hull_meV_per_atom": 65}, "notes_on_the_results": {"notes": ["By their coarse meshes of k-points, the list's energies can be several meV off.", "Spins are opposed in all of the Cr–Cr pairs at 2.77 Å and in none at 3.53 Å. The spins form (001) layers 2.1 to 3.5 Å apart, two up and two down.", "This is the lowest state found from 17 collinear starts. The list's distances and energies, per Cr, are from rougher runs with fewer k-points, on the structure relaxed from parallel spins. With the two compared states relaxed and with the full k-points, this state lies 96 meV per Cr below parallel spins. The list leaves out further states, from −29 up."]}}